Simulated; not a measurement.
{"property": "XPS core-level shifts at a defect", "host": "crystalline InGaZnO₄, with Ga and Zn ordered in rows", "formula": "InGaZnO4", "space_group": "P2/m", "defect": "Sn on a site of Ga next to an interstitial F", "symbol": "Sn_Ga–F_i(0)", "charge": 0, "series": ["Core-level shifts of F in crystalline InGaZnO₄, with Ga and Zn ordered in rows", "Core-level shifts of Sn in crystalline InGaZnO₄, with Ga and Zn ordered in rows", "Core-level shifts of the host's atoms around a guest on a site of Ga next to an interstitial F in crystalline InGaZnO₄, with Ga and Zn ordered in rows"], "method": "Every value is calculated by DFT, and not measured, in the plane-wave PAW program VASP 6.6.1. The cell has 168 sites, on a lattice from r²SCAN in our DFT code, with one mean-value k-point, a cutoff of 410 eV, a finer grid for the density than usual and the PAW files F, Ga_d_GW, In_d, O, Sn_d and Zn. The start is the lowest state of this charge in an earlier search of many sites, shapes and spins, in r²SCAN and HSE06. Its relaxation is in the meta-GGA r²SCAN, as a closed shell. That state's bonds, charges and core levels are used to choose at most three atoms, within 5.5 Å of the defect. On that structure, r²SCAN, the screened hybrid HSE06 and the GGA PBEsol give each one's binding energy as the difference of two total energies (ΔSCF), without and with a whole core hole. Its electron leaves the cell, the valence electrons relax, and the atoms and the other core electrons are held. The hole has no spin, and there is no spin–orbit coupling. Such an energy holds a constant of the PAW file, so only its shift is given, from a reference in the same supercell. Our own code aligns each cell with the perfect one by its far atoms' core levels, and takes out the potential of a charged defect's images, as Kumagai and Oba's point charges (Phys. Rev. B 89, 195205) in the crystal's calculated static permittivity. Bader charges are from critic2, with the smooth valence density summed in the whole density's basins, so they can differ from all-electron ones. The warm-ups start from neutral atoms' density, which in a charged cell draws a harmless warning from VASP's mixer (BRMIX).", "definitions": "A positive shift is to a higher binding energy. It's that between two peaks of one sample, with one Fermi level, in the limit of few defects. A defect that moves the Fermi level also moves all the peaks together, which isn't counted. A charged defect's own potential is counted, with no screening by free carriers or by a nearby defect of the other sign. The initial-state part is from the Kohn–Sham core level in the ground state, and the screening part is the rest, which is negative where the electrons screen the hole better than at the reference. The final state is the one that an SCF with a closed shell reached, and there are no satellites, widths or intensities. Few atoms lie beside a dilute defect, so a shift doesn't show that its peak could be seen. A small v is a vacancy.", "lab_check": "This method missed its lab check, whose mark was a mean miss of 25%. On 36 shifts of a host's atom with one or two known bonds changed, r²SCAN's mean miss was 0.63 eV, or 56% of the measured shifts' mean size (59% in HSE06 and 52% in PBEsol). Of the 34 that were measured at 0.3 eV or more, it gave 33 the right sign and 1 almost no shift, but it gave the smaller shift of Si–H in silicon the wrong sign. All are lines of O, C, Si, Ge or As, so no metal's line was checked, and none was measured at a lone defect in a bulk crystal. They are of the same bond at a surface, at an interface or in a film, where its strain, screening and charge differ. Our shift was too large in 13 of the 14 where our defect was charged (mostly O–H), and too small in 15 of the 22 where it was neutral. On 6 shifts between two forms of a guest, mostly in heavily doped or implanted samples, r²SCAN's mean miss was 2.55 eV (89%), with every sign right. Most of that miss is from two shifts in SiO₂ between forms of opposite charge, which it made about 2.5 times too large.", "known_error": "In our tests in r²SCAN, a cell about twice as large moved 35 shifts at 16 charged defects by a mean 0.02 eV (1.5% of their mean size) and at most 0.08, and 12 shifts at 6 neutral ones by a mean 0.04 eV (6%) and at most 0.15, at a deep defect in silicon. A cutoff of 600 eV with harder PAW files for the light elements moved 20 shifts by a mean 0.01 eV (0.7%). Like atoms' core levels in the perfect cells differ by up to 0.04 eV, and mostly by under 0.01, so a shift of under 0.1 eV means little. Searching 61 defects again, with three times the random moves, found a lower state at 7 of their 183 stable charges (4%).", "lines": [{"line": "F 1s", "atom": "F1", "which": "the defect's own F", "neighbours_in_r²SCAN": "1 Sn at 2.03 Å, 2 Zn at 2.04 Å and 6 O at 2.38 to 2.45 Å", "Bader_charge_in_r²SCAN_e": -0.79, "against": "the line of F_O(+1) in the same crystal", "shift_eV": {"r²SCAN": -1.43, "HSE06": -1.48, "PBEsol": -1.24}, "agreement_between_methods": "The three methods agree on the sign. They span 0.24 eV, or 17% of their mean size.", "parts_in_r²SCAN_eV": {"initial_state": -1.74, "screening": 0.31}, "alignment_and_images_included_in_r²SCAN_eV": -0.15, "reference_sites_in_r²SCAN": [{"neighbours": "1 Zn at 2.15 Å, 3 In at 2.29 to 2.31 Å and 1 O at 2.78 Å", "Bader_charge_e": -0.81}]}, {"line": "Sn 3d", "atom": "Sn2", "which": "the defect's own Sn", "neighbours_in_r²SCAN": "5 O at 2.01 to 2.14 Å and 1 F at 2.03 Å", "Bader_charge_in_r²SCAN_e": 2.52, "against": "the line of Sn_Ga(+1) in the same crystal", "shift_eV": {"r²SCAN": -0.56, "HSE06": -0.59, "PBEsol": -0.54}, "agreement_between_methods": "The three methods agree on the sign. They span 0.05 eV, or 9% of their mean size.", "parts_in_r²SCAN_eV": {"initial_state": -0.61, "screening": 0.05}, "alignment_and_images_included_in_r²SCAN_eV": -0.25, "reference_sites_in_r²SCAN": [{"neighbours": "5 O at 1.97 to 2.12 Å", "Bader_charge_e": 2.44}]}, {"line": "O 1s", "atom": "O9", "which": "the O whose bonds the defect changes most, or one of several such, which is on or near a site of its own, 2.1 Å from the nearest part of the defect", "neighbours_in_r²SCAN": "1 Ga at 1.91 Å, 2 Zn at 2.04 to 2.05 Å and 1 Sn at 2.14 Å", "Bader_charge_in_r²SCAN_e": -1.3, "against": "the line of O on the same kind of site in the perfect crystal", "shift_eV": {"r²SCAN": 0.41, "HSE06": 0.43, "PBEsol": 0.36}, "shift_from_the_mean_line_of_all_its_sites_eV": {"r²SCAN": 0.48, "HSE06": 0.49, "PBEsol": 0.46}, "agreement_between_methods": "The three methods agree on the sign. They span 0.07 eV, or 18% of their mean size.", "parts_in_r²SCAN_eV": {"initial_state": 0.47, "screening": -0.06}, "alignment_and_images_included_in_r²SCAN_eV": 0.11, "reference_sites_in_r²SCAN": [{"is_this_atom's": true, "share": 0.25, "neighbours": "2 Ga at 1.88 to 2.15 Å and 2 Zn at 1.97 to 1.98 Å", "Bader_charge_e": -1.3, "shift_from_the_mean_eV": 0.07}, {"share": 0.25, "neighbours": "2 Ga at 1.89 to 1.90 Å and 2 Zn at 1.99 to 2.34 Å", "Bader_charge_e": -1.3, "shift_from_the_mean_eV": 0.27}, {"share": 0.25, "neighbours": "1 Zn at 1.98 Å and 3 In at 2.15 to 2.17 Å", "Bader_charge_e": -1.28, "shift_from_the_mean_eV": -0.24}, {"share": 0.25, "neighbours": "1 Ga at 1.94 Å and 3 In at 2.21 to 2.23 Å", "Bader_charge_e": -1.3, "shift_from_the_mean_eV": -0.1}]}], "structure_in_r²SCAN": {"shape": "One F lies between the sites, with 1 Sn at 2.03 Å, 2 Zn at 2.04 Å and 6 O at 2.38 to 2.45 Å. One Sn lies on a 5-fold site of Ga, with 5 O at 2.01 to 2.14 Å and 1 F at 2.03 Å. Those two atoms are 2.03 Å apart.", "largest_force_eV_per_Å": 0.05, "triplet_above_the_closed_shell_at_this_structure_and_k_point_eV": 2.6, "nearest_and_most_shifted_atoms": {"columns": "atom, x, y and z (Å from the defect's middle), Bader charge (e), and initial-state shift (eV; F 1s, Ga 2p, In 3d, O 1s, Sn 3d and Zn 2p) from its own site in the perfect crystal, or for one of the defect's own atoms from its reference", "rows": ["F1 0.820 0.474 -0.364 -0.79 -1.74", "Sn2 -0.820 -0.474 0.365 +2.52 -0.61", "O3 -2.539 -1.475 0.662 -1.29 +0.37", "O4 0.789 -1.682 0.676 -1.30 -0.11", "O5 -1.058 1.525 0.676 -1.29 -0.10", "O6 -0.975 -0.566 -1.666 -1.29 +0.24", "Zn7 2.503 -0.473 0.290 +1.38 -0.20", "Zn8 0.844 2.408 0.293 +1.38 -0.19", "O9 -0.891 -0.515 2.502 -1.30 +0.47", "O10 2.635 1.525 0.769 -1.30 -0.44", "O11 2.503 -0.576 -1.727 -1.26 -0.18", "O12 0.756 2.456 -1.732 -1.26 -0.17", "In13 2.444 1.409 -2.647 +1.94 +0.10", "In14 -0.863 1.427 -2.736 +1.94 +0.16", "In15 0.806 -1.469 -2.729 +1.94 +0.16", "Ga16 -2.521 -1.460 2.837 +1.92 +0.22", "O17 0.759 -3.470 2.577 -1.31 -0.22", "O18 -2.614 2.391 2.588 -1.31 -0.24", "O19 4.156 2.401 2.621 -1.31 -0.28"]}, "references": {"F_O(+1)": "One F lies on a 4-fold site of O, with 1 Zn at 2.15 Å, 3 In at 2.29 to 2.31 Å and 1 O at 2.78 Å. The site of O that holds F is of kind 3 of 4, which has 1 Zn at 1.98 Å and 3 In at 2.15 to 2.17 Å in the perfect crystal.", "Sn_Ga(+1)": "One Sn lies on a 5-fold site of Ga, with 5 O at 1.97 to 2.12 Å."}, "primitive_cell_Å": ["6.6346 0.0248 0.0275", "-1.6479 2.8543 0.0000", "1.6985 0.9806 8.6074"], "supercell_matrix": [[-2, -3, 1], [0, 3, -1], [-1, -3, -1]], "nearest_image_Å": 13.2}, "run_times": ["r²SCAN relaxation in VASP, with core levels and a triplet's single point, 3 runs (168 to 169 atoms): 2,614 to 3,416 s each on 16 vCPUs (AMD EPYC).", "r²SCAN relaxation of the perfect cell in VASP, with core levels (168 atoms): 1,183 s on 16 vCPUs (AMD EPYC).", "r²SCAN single point in VASP, and its Bader charges in critic2, 4 runs (168 to 169 atoms): 760 to 1,367 s each on 16 vCPUs (AMD EPYC, Intel Xeon).", "r²SCAN single points without a core hole and with each, in VASP, from a semilocal warm-up, 4 runs (168 to 169 atoms): 1,199 to 2,592 s each on 16 vCPUs (AMD EPYC).", "HSE06 single point without a core hole, in VASP, from a semilocal warm-up, 4 runs (168 to 169 atoms): 2,800 to 4,684 s each on 16 vCPUs (AMD EPYC, Intel Xeon).", "HSE06 single point with a core hole, in VASP, from a semilocal warm-up, 9 runs (168 to 169 atoms): 2,589 to 6,922 s each on 16 vCPUs (AMD EPYC, Intel Xeon).", "PBEsol single points without a core hole and with each, in VASP, from a semilocal warm-up, 4 runs (168 to 169 atoms): 424 to 3,202 s each on 16 vCPUs (AMD EPYC).", "PBEsol single point without a core hole, in VASP, from a semilocal warm-up (168 atoms): 293 s on 16 vCPUs (AMD EPYC)."]}